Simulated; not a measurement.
{"formula": "AlP", "space_group": "F-43m", "property": "a dopant's or impurity's charge states, levels and formation energy", "of": {"defect": "interstitial Ni"}, "series": ["Guests between the atoms in AlP (F-43m)", "Ni between the atoms in different crystals"], "results": {"r²SCAN": {"method": {"name": "r²SCAN supercell at one k-point, searched from several starting structures in PBEsol, corrected for its size, and set against HSE06's band edges, with the energies of the states that are stable or nearly so from a larger supercell of 128 atoms", "program": "VASP 6.6.1 for the supercells and the alignment of the band edges, and our DFT code for the host's permittivities, gap in HSE06 and competing phases, with our own scripts for the search, the relaxations and the size correction", "known_error": "As it's run here, against 10 measured levels of interstitials (all in Si or Ge), this method was 0.08 eV off on average, or 7% of the gap (18% at worst), where guessing mid-gap is 27% off. Any that it didn't find in the gap (2) count as at its edge. That passed our mark. The tests of the method as it's run here weren't blind: the calculation, and our rules for which values count, were refined after results on those cases had been seen, though nothing was fitted to them. Formation energies were checked only for 8 interstitial 3d metals in Si, and were 0.43 eV (16%) from measured ones on average, and mostly too low.", "formation_energies": "They are VASP's, all raised by 0.04 eV, which is our DFT code's difference from it on single points at a charge of 0, each with its own elements. That is because VASP's PAW files here are lighter."}, "values": {"host_band_gap_in_HSE06_eV": 2.28, "stable_charges": [2, 1, 0], "further_charges_may_be_stable": true, "transition_levels": [{"charges": "+2/+1", "above_valence_band_eV": 0.09, "below_conduction_band_eV": 2.19}, {"charges": "+1/0", "above_valence_band_eV": 0.75, "below_conduction_band_eV": 1.53}], "formation_energy_with_fermi_level_at_valence_band_top_eV": {"+2": 0.59, "+1": 0.68, "0": 1.43}, "formation_energy_with_fermi_level_in_mid_gap_eV": 1.43, "growth_for_these_energies": {"favours_the_defect": "most", "chemical_potentials_from_elements_at_0_K_eV": {"Ni": -0.47}, "in_equilibrium_with": ["solid Ni₂P from Alexandria", "solid NiAl from the Materials Project"]}, "unpaired_electrons": {"+2": 2, "+1": 1, "0": 0}, "capture_of_a_carrier": {"charge_before": 1, "captures": "electron", "zero_phonon_line_eV": 1.53, "relaxation_energy_eV": 0.22, "mean_phonon_energy_meV": 42, "huang_rhys_factor": 5.1, "classical_barrier_to_nonradiative_capture_eV": 1.99, "emission_peak_if_radiative_eV": 1.32, "emission_width_at_300_K_eV": 0.27}}, "bader_charges": {"method": "Bader's partition of r²SCAN's density in our DFT code, on VASP's structures and spins, in units of e. They are usually much smaller than formal charges.", "by_the_cell's_charge": {"+2": {"guest": 0.37, "nearest_neighbours": [{"element": "Al", "count": 3, "mean_charge": 2.21, "in_the_perfect_crystal": 2.21}, {"element": "P", "count": 4, "mean_charge": -2.02, "in_the_perfect_crystal": -2.21}]}, "+1": {"guest": 0.19, "nearest_neighbours": [{"element": "Al", "count": 5, "mean_charge": 2.22, "in_the_perfect_crystal": 2.21}, {"element": "P", "count": 4, "mean_charge": -2.12, "in_the_perfect_crystal": -2.21}]}, "0": {"guest": -0.06, "nearest_neighbours": [{"element": "Al", "count": 5, "mean_charge": 2.22, "in_the_perfect_crystal": 2.21}, {"element": "P", "count": 4, "mean_charge": -2.21, "in_the_perfect_crystal": -2.21}]}}}, "second_code": {"method": "Our DFT code repeated the stable states in r²SCAN as single points on VASP's structures and spins, with its own PAW files and its own energies of the elements. It then searched each for a lower electronic state, with the spin free and the atoms held. The structures, the band edges, any change in a larger supercell and any hydrogen-like estimate are taken from the first calculation, so those aren't checked.", "levels_above_valence_band": {"(+2/+1)": {"VASP_eV": 0.09, "dft_eV": 0.1, "difference_as_percent_of_the_gap": 0.4}, "(+1/0)": {"VASP_eV": 0.75, "dft_eV": 0.77, "difference_as_percent_of_the_gap": 1.1}}, "formation_energy_from_the_elements_in_mid_gap": {"VASP_eV": 0.92, "dft_eV": 0.95, "difference_as_percent": 3.9}, "search_by_charge": {"+2": "It found no state more than 0.05 eV lower.", "+1": "It found no state more than 0.05 eV lower.", "0": "It found no state more than 0.05 eV lower."}}, "g0w0": {"method": "Our DFT code ran G₀W₀ from r²SCAN, without spin–orbit coupling, on the host's own cell, with a k-mesh of 4×4×4, and on the defect's closed shells, with the supercell's 54 sites and one k-point. A closed shell's quasiparticle gives the level with the atoms held, and our own code corrects that for the cell's size, taking its charge as a point. VASP's energy of the relaxation that follows is added where an electron leaves, and subtracted where one arrives. A level that takes several electrons at once is the mean of its steps. These levels weren't converged in the cell's size or checked against measurements, and a d or f level can depend strongly on the functional from which G₀W₀ starts.", "host's_gap_eV": 2.67, "levels": {"(+1/0)": {"r²SCAN's_level_as_percent_of_HSE06's_gap": 33, "G₀W₀'s_level_above_its_valence_band_eV": 1.01, "as_percent_of_its_gap": 38, "steps": [{"from_charge": 0, "to_charge": 1, "G₀W₀'s_level_with_the_atoms_held_eV": 0.82, "r²SCAN's_relaxation_energy_eV": 0.23, "change_in_a_larger_supercell_eV": -0.03}]}}}}, "HSE06": {"method": {"name": "HSE06 supercell at one k-point, with the atoms relaxed from where r²SCAN left them after a search in PBEsol, and corrected for its size, with r²SCAN's changes of energy in a larger supercell of 128 atoms", "program": "Our DFT code, after the semilocal runs in VASP 6.6.1, with our own scripts for the search, the relaxations and the size correction", "known_error": "As it's run here, against 9 measured levels of interstitials (all in Si or Ge), this method was 0.13 eV off on average, or 12% of the gap (28% at worst), where guessing mid-gap is 26% off. Any that it didn't find in the gap (2) count as at its edge. That missed our pass mark, since it lacked over a fifth of the levels. It gave no value for 1 more. The tests of the method as it's run here weren't blind: the calculation, and our rules for which values count, were refined after results on those cases had been seen, though nothing was fitted to them."}, "values": {"host_band_gap_eV": 2.28, "stable_charges": [1, 0], "further_charges_may_be_stable": true, "transition_levels": [{"charges": "+1/0", "above_valence_band_eV": 1.09, "below_conduction_band_eV": 1.19}], "capture_of_a_carrier": {"charge_before": 1, "captures": "electron", "zero_phonon_line_eV": 1.19, "relaxation_energy_eV": 0.25, "mean_phonon_energy_meV": 43, "huang_rhys_factor": 5.8, "classical_barrier_to_nonradiative_capture_eV": 0.9, "emission_peak_if_radiative_eV": 0.94, "emission_width_at_300_K_eV": 0.29}}}, "DD-RSH-CAM": {"method": {"name": "DD-RSH-CAM supercell at one k-point, with the atoms relaxed from where r²SCAN left them after a search in PBEsol, and corrected for its size, with r²SCAN's changes of energy in a larger supercell of 128 atoms", "program": "Our DFT code, after the semilocal runs in VASP 6.6.1, with our own scripts for the search, the relaxations and the size correction", "known_error": "As it's run here, against 9 measured levels of interstitials (all in Si or Ge), this method was 0.23 eV off on average, or 20% of the gap (54% at worst), and mostly too high, where guessing mid-gap is 26% off. Any that it didn't find in the gap (2) count as at its edge. That missed our pass mark, since it lacked over a fifth of the levels. It gave no value for 1 more. The tests of the method as it's run here weren't blind: the calculation, and our rules for which values count, were refined after results on those cases had been seen, though nothing was fitted to them."}, "values": {"host_band_gap_eV": 2.49, "stable_charges": [2, 1, 0], "further_charges_may_be_stable": true, "transition_levels": [{"charges": "+2/+1", "above_valence_band_eV": 0.71, "below_conduction_band_eV": 1.78}, {"charges": "+1/0", "above_valence_band_eV": null, "below_conduction_band_eV": null}], "capture_of_a_carrier": {"charge_before": 2, "captures": "electron", "zero_phonon_line_eV": 1.78, "relaxation_energy_eV": 0.21, "mean_phonon_energy_meV": 48, "huang_rhys_factor": 4.5, "classical_barrier_to_nonradiative_capture_eV": 2.88, "emission_peak_if_radiative_eV": 1.57, "emission_width_at_300_K_eV": 0.28}}}}, "agreement": "The functionals r²SCAN, HSE06 and DD-RSH-CAM agree that this defect can turn positive (a donor level), but not on its charges: in r²SCAN and DD-RSH-CAM it is stable at a charge of +2, +1 and 0; in HSE06 at +1 and 0. A level counts here however deep it is, and needn't dope the crystal. Further charges may be stable in each. Of the levels that can be compared, (+2/+1) differs most: r²SCAN and DD-RSH-CAM put it 4% and 29% of the way up their gaps, and differ by 25% of the gap. Levels that aren't settled in DD-RSH-CAM are left out of this comparison, and may differ more. These results aren't independent: the hybrids start from r²SCAN's structures and spins, or from each other's, and try no other charge, and r²SCAN takes HSE06's band edges.", "formation_energy_from_the_elements_in_mid_gap": {"about": "The guest comes from its element at 0 K, and any atom that it replaces returns to its own, so no compound limits their chemical potentials. The Fermi level is in the middle of HSE06's gap, and each method has its own lowest charge there. The elements have r²SCAN's structures and magnetic orders in each method, but for weak moments and moves worth under 0.05 eV, and any change that r²SCAN found in a larger supercell is added in each. Unless it's noted otherwise, the r²SCAN and rev-vdW-DF2 values are VASP's, shifted by our DFT code's difference from it on single points in r²SCAN. The HSE06 value comes from the same code and supercells as its levels, with no dispersion forces. The rev-vdW-DF2 value comes from single points in VASP on r²SCAN's structures and spins, at each charge within 0.5 eV of the lowest in r²SCAN. HSE06's and rev-vdW-DF2's formation energies haven't been checked against measurements. HSE06's value rests on elemental Ni, and a hybrid is poorly suited to a magnetic metal.", "r²SCAN": {"program": "VASP, shifted towards our DFT code", "charge": 0, "energy_eV": 0.95}, "HSE06": {"program": "our DFT code", "charge": 0, "energy_eV": 0.75, "by_charge_with_fermi_level_at_valence_band_top_eV": {"+1": -0.34, "0": 0.75}}, "rev-vdW-DF2": {"program": "VASP, shifted towards our DFT code", "charge": 0, "energy_eV": 0.87}, "agreement": {"on_the_sign": "they agree", "spread_eV": 0.2, "spread_as_percent_of_the_mean_size": 23}}, "explaining_quantities": {"about": "These are for the first supercell, and the charges that came out stable, except those whose energy is only an estimate. Each functional relaxes from the last one's structure, and stops once it's predicted to gain under 8 meV more (16 in r²SCAN, after its first step), so distances may be a few hundredths of an Å off its own minimum, or still the last one's. One k-point can split bonds that should be equal, by as much as 6% for a soft centre in a narrow gap, and so a splitting of that size doesn't show a real distortion. A guest's move off its site may be false too. Orbitals are Kohn–Sham ones at the supercell's one k-point, which misses the band edges, and count from that functional's own valence-band top with no correction for the cell's charge, so they aren't transition levels. The nearest atoms needn't all be bonded.", "host_band_edges_on_r²SCAN's_structure_with_the_mean_potentials_aligned": {"r²SCAN": {"valence_band_top_eV": 0.0, "conduction_band_bottom_eV": 1.93}, "HSE06": {"valence_band_top_eV": -0.3, "conduction_band_bottom_eV": 1.98}}, "host_static_permittivity_in_r²SCAN_principal_values": [9.5, 9.5, 9.5], "r²SCAN": {"moments_and_shares": "within VASP's atomic spheres", "by_charge": {"+2": {"nearest_atoms_Å": {"P": [2.33, 2.33, 2.36, 2.4], "Al": [2.76, 2.82, 2.82, 2.85, 2.86, 2.86]}, "largest_move_of_a_host_atom_Å": 0.1, "the_cell's_moment_μB": 2, "moment_on_the_guest_μB": 1.01, "highest_filled_orbital": {"eV": -0.12, "percent_on_the_guest": 6}, "lowest_empty_orbital": {"eV": 0.2, "percent_on_the_guest": 72}}, "+1": {"nearest_atoms_Å": {"P": [2.31, 2.32, 2.42, 2.44], "Al": [2.65, 2.78, 2.79, 2.79, 2.8]}, "largest_move_of_a_host_atom_Å": 0.07, "the_cell's_moment_μB": 1, "moment_on_the_guest_μB": 0.64, "highest_filled_orbital": {"eV": 0.18, "percent_on_the_guest": 75}, "lowest_empty_orbital": {"eV": 0.71, "percent_on_the_guest": 73}}, "0": {"no_atom_moved_in_this_functional": true, "nearest_atoms_Å": {"P": [2.33, 2.35, 2.39, 2.5], "Al": [2.61, 2.67, 2.69, 2.8, 2.82, 2.88]}, "largest_move_of_a_host_atom_Å": 0.04, "the_cell's_moment_μB": 0, "highest_filled_orbital": {"eV": 0.56, "percent_on_the_guest": 74}, "lowest_empty_orbital": {"eV": 2.48, "percent_on_the_guest": 19}}}}, "HSE06": {"moments_and_shares": "Hirshfeld's and Voronoi's, in our DFT code", "by_charge": {"+1": {"nearest_atoms_Å": {"P": [2.34, 2.34, 2.44, 2.45], "Al": [2.66, 2.79, 2.79, 2.8, 2.81]}, "largest_move_of_a_host_atom_Å": 0.08, "the_cell's_moment_μB": 1, "moment_on_the_guest_μB": 0.85, "highest_filled_orbital": {"eV": -0.12, "percent_on_the_guest": 2}, "lowest_empty_orbital": {"eV": 2.13, "percent_on_the_guest": 50}}, "0": {"no_atom_moved_in_this_functional": true, "nearest_atoms_Å": {"P": [2.33, 2.35, 2.39, 2.5], "Al": [2.61, 2.67, 2.69, 2.8, 2.82, 2.88]}, "largest_move_of_a_host_atom_Å": 0.04, "the_cell's_moment_μB": 0, "highest_filled_orbital": {"eV": 0.34, "percent_on_the_guest": 40}, "lowest_empty_orbital": {"eV": 2.88, "percent_on_the_guest": 4}}}}, "DD-RSH-CAM": {"moments_and_shares": "Hirshfeld's and Voronoi's, in our DFT code", "by_charge": {"+2": {"nearest_atoms_Å": {"P": [2.39, 2.39, 2.4, 2.41], "Al": [2.85, 2.86, 2.86, 2.86, 2.87, 2.87]}, "largest_move_of_a_host_atom_Å": 0.13, "the_cell's_moment_μB": 2, "moment_on_the_guest_μB": 1.76, "highest_filled_orbital": {"eV": -0.23, "percent_on_the_guest": 0}, "lowest_empty_orbital": {"eV": 2.46, "percent_on_the_guest": 37}}, "+1": {"nearest_atoms_Å": {"P": [2.37, 2.38, 2.44, 2.45], "Al": [2.71, 2.8, 2.8, 2.8, 2.81, 2.9]}, "largest_move_of_a_host_atom_Å": 0.07, "the_cell's_moment_μB": 1, "moment_on_the_guest_μB": 0.97, "highest_filled_orbital": {"eV": -0.16, "percent_on_the_guest": 1}, "lowest_empty_orbital": {"eV": 2.97, "percent_on_the_guest": 6}}}}}, "structure": {"host": {"relaxed_in": "r²SCAN", "relaxed_by": "our DFT code", "cell": {"a": 5.478}, "sites": [["Al", "4a", 0, 0, 0], ["P", "4c", 0.25, 0.25, 0.25]], "starting_structure": "a measured one from the Crystallography Open Database"}, "defect_in_r²SCAN": {"supercell_vectors_Å": [[-8.218, 0.0, 8.218], [0.0, 8.218, 8.218], [-8.218, 8.218, 0.0]], "the_16_nearest_atoms_from_the_guest_by_charge_Å": {"+2": [["P", -1.35, 1.29, 1.39], ["P", 1.4, 1.29, -1.35], ["P", -1.34, -1.41, -1.34], ["P", 1.38, -1.4, 1.38], ["Al", 0.02, 2.76, 0.02], ["Al", -2.82, -0.05, 0.03], ["Al", 0.03, -0.05, -2.82], ["Al", 0.0, -0.05, 2.85], ["Al", 2.85, -0.05, 0.0], ["Al", 0.02, -2.86, 0.02], ["P", -1.36, 4.05, -1.36], ["P", 1.4, 4.05, 1.4], ["P", -4.1, 1.33, -1.37], ["P", -1.36, 1.33, -4.1], ["P", 1.4, 1.33, 4.14], ["P", 4.14, 1.33, 1.4]], "+1": [["P", 1.39, 1.23, -1.38], ["P", -1.38, 1.22, 1.4], ["P", -1.34, -1.51, -1.34], ["P", 1.35, -1.51, 1.36], ["Al", 0.0, 2.65, 0.01], ["Al", 0.01, -0.13, -2.78], ["Al", -2.78, -0.14, 0.02], ["Al", 2.79, -0.14, 0.01], ["Al", 0.0, -0.14, 2.8], ["Al", 0.01, -2.95, 0.01], ["P", -1.38, 3.96, -1.37], ["P", 1.38, 3.96, 1.39], ["P", -1.38, 1.23, -4.1], ["P", -4.11, 1.23, -1.37], ["P", 4.12, 1.23, 1.39], ["P", 1.38, 1.23, 4.13]], "0": [["P", 1.32, -1.25, 1.45], ["P", -1.47, -1.25, -1.34], ["P", 1.3, 1.51, -1.32], ["P", -1.43, 1.5, 1.41], ["Al", -0.07, -2.6, 0.05], ["Al", 2.67, 0.12, 0.05], ["Al", -0.07, 0.11, -2.69], ["Al", -0.07, 0.12, 2.79], ["Al", -2.82, 0.12, 0.05], ["Al", -0.07, 2.88, 0.05], ["P", 1.3, -3.98, -1.32], ["P", 4.03, -1.25, -1.32], ["P", 1.3, -1.25, -4.05], ["P", -1.44, -3.98, 1.42], ["P", 4.04, 1.49, 1.42], ["P", -1.44, 1.49, -4.06]]}}}, "notes": {"on all the methods": ["Charges from +4 to 0 were calculated, in a supercell of 54 atoms whose images lie 11.6 Å apart. There, at one mean-value k-point, away from Γ, VASP relaxed 55 defect structures with PBEsol, and then, with r²SCAN, the best at each charge that the defect held. A relaxation stops, often at its first step in the second functional, once it is predicted to gain under 4 meV more in the first or 8 meV in the second (16 after its first step), and that gain is counted. One that runs out of steps may have up to 50 meV left. The size correction (after Kumagai and Oba) uses a static permittivity of 9.5. Of the structures in PBEsol, 28 began from random places, at charges of +2, +1 and 0. Where PBEsol left other forms near the best there, the lowest few were relaxed in r²SCAN too. That stage found no clearly lower state that is counted. Since the first supercell's size can decide between close structures, two more of them, at a charge of +1, were relaxed in r²SCAN in a larger one too. No clearly lower state came of that.", "Only its likeliest places and some random ones were calculated, so a lower one may have been missed.", "A guest that takes a host atom's site, and leaves that atom between the others, can count as this defect too, but the search often misses such forms. The values aren't compared with those of the two as separate defects, which may cost less.", "Only the nearest neighbours are listed, so longer bonds may be left out.", "Every value leaves out spin–orbit coupling, which in r²SCAN narrows the host's gap by 0.02 eV (1%).", "The host was relaxed with its symmetry kept. On a coarser k-mesh that both codes took, VASP's gap with the supercell's PAW files differs from our DFT code's in HSE06 by +0.004 eV (+0.2%), and in DD-RSH-CAM by +0.014 eV (+0.6%).", "DD-RSH-CAM's share of exact exchange comes from the electronic permittivity in r²SCAN, and wasn't made self-consistent. Fitted to the screening in the random-phase approximation on r²SCAN's bands, its inverse range is 1.23 Å⁻¹.", "The search can still miss a lower structure. In 91 settled defects of a random sample, twelve further random starting structures at each charge that they held lowered the least energy at some Fermi level by over 0.1 eV in 11, in r²SCAN's first supercell. The median of those falls was 0.4 eV (17% of the gap), and the largest 1.9 eV. Counting unstable charges too, 27 of 424 states fell by over 0.1 eV. This record's values include no such further random structures.", "To scale any error here, 0.1 eV is 4.4% of this crystal's gap in HSE06. The tests and other runs of ours that the methods' notes cite mostly used earlier builds of the programs."], "on r²SCAN": ["Aligned by the mean electrostatic potential, HSE06's valence-band top lies 0.30 eV below r²SCAN's, and its conduction-band bottom 0.05 eV above r²SCAN's, whose gap is 1.93 eV with the supercell's settings. Unless it is said below, a deep level stays put while those edges move, so its depth changes by that edge's shift.", "With r²SCAN, VASP also relaxed the states that are stable or nearly so in a larger supercell, of 128 atoms whose images lie 15.5 Å apart, and corrected them likewise. That changed their energies by −0.03 eV at +2, +0.04 eV at +1 and +0.01 eV at 0. The results include those changes, while the structures and the relaxation that follows a capture are the first cell's. Any other charge takes the change of the nearest one that was repeated. Counting from the valence-band top, the first cell alone gave (+2/+1) at 0.01 eV; (+1/0) at 0.78 eV.", "At a charge of +2, with two unpaired electrons and 67% of the atoms' spin on one Ni, it has 4 P at 2.33 to 2.40 Å and 3 Al at 2.76 to 2.82 Å. At a charge of +1, with one unpaired electron and 76% of the atoms' spin on one Ni, it has 4 P at 2.31 to 2.44 Å and 5 Al at 2.65 to 2.80 Å. At a charge of 0, it has 4 P at 2.33 to 2.50 Å and 5 Al at 2.61 to 2.82 Å.", "From its element at 0 K, whatever else that would form, it costs 0.47 eV less.", "At a charge of +1 the defect can capture an electron from the conduction-band bottom, which frees 1.53 eV. The atoms then move, by 1.1 amu^½ Å in mass-weighted distance, and give 0.22 eV to phonons, so the emission peaks at 1.32 eV. Of that relaxation, 0.06 eV is the correction for the cell's size, mostly for the ions' polarisation beyond it. The motion and its forces are only those within the cell. By the forces that set off that motion, the phonons' mean energy is 42 meV, and so the Huang–Rhys factor is 5.1. That makes the band 0.23 eV wide at half its height in the cold, and 0.27 eV at 300 K. The two states' parabolas cross 2.0 eV up, which is the classical barrier to capture without light. Any error in HSE06's gap passes into these energies. Stiff modes rule the phonons' mean energy, so the Huang–Rhys factor is a lower bound. This isn't the light of a transition within Ni's own d or f shells, which wasn't calculated. In our tests of an earlier version of this method in GaN, emission peaks were 0.15 to 0.9 eV too low, or 4 to 26% of its gap.", "Where Ni has a partly filled d or f shell, its levels are less sure, since r²SCAN misplaces such a shell. No run was made at a negative charge, since the search stops where PBEsol shows no level of the defect's own for more electrons, so such a state isn't ruled out. That near the valence-band top, and at so high a charge, (+2/+1) may not lie in the gap at all, given the error of the correction for the cell's size.", "These numbers aren't settled, and are only for information. With the Fermi level at the valence-band top, the formation energy came out at 2.53 eV at a charge of +4.", "With the Fermi level at the valence-band top, the formation energy is 1.59 eV at a charge of +3. By these runs that charge is never stable, and in a larger cell the defect may not keep it.", "The level (+2/+1) lies inside r²SCAN's own valence band, and would leave the gap if it moved with that edge to HSE06's.", "The chemical potentials rest on energies at 0 K in r²SCAN, by our DFT code, of the elements, the host and any competing phases, each relaxed within its symmetry and searched for lower magnetic states in small cells. Those phases were picked from lists of known and predicted crystals by earlier calculations and learned potentials' estimates, so one may have been missed. Unmeasured cells that seem to be only the host with a little of the guest weren't counted."], "on HSE06": ["Our DFT code then relaxed the perfect cell and six of the defect's structures in HSE06, on the same lattice. The perfect cell's atoms hardly moved. The valence-band top is the perfect cell's highest level, moved by HSE06's step from its k-point to the true top, and the gap of 2.3 eV is HSE06's by our DFT code.", "At each structure's end our DFT code searched for a lower electronic state, with the net spin free. The atoms were held in that search, so it can miss a state that is lower only once they have moved. For the states that count it found none more than 0.03 eV lower.", "With r²SCAN, VASP also relaxed the states that are stable or nearly so in a larger supercell, of 128 atoms whose images lie 15.5 Å apart, and corrected them likewise. That changed their energies by −0.03 eV at +2, +0.04 eV at +1 and +0.01 eV at 0. HSE06 wasn't run in that cell, and its energies at those charges are given the same changes. Any other charge takes the change of the nearest one that was repeated.", "As the Fermi level rises through the gap, the defect's charge goes from +1 to 0. (+1/0) lies 1.09 eV above the valence-band top and 1.19 eV below the conduction-band bottom. No negative state was found to be stable in the gap.", "Counting from the valence-band top, the study from r²SCAN's energies, in the same gap, has (+2/+1) at 0.09 eV; (+1/0) at 0.75 eV.", "At a charge of +1, with one unpaired electron and 85% of the atoms' spin on one Ni, it has 4 P at 2.34 to 2.45 Å and 5 Al at 2.66 to 2.81 Å. At a charge of 0, it has 4 P at 2.33 to 2.50 Å and 5 Al at 2.61 to 2.82 Å.", "In HSE06 some of the charge is in a band at a charge of +4 and +3, so those are left out.", "The defect's own relaxation in HSE06 gained 0.02 eV at +2, 0.02 eV at +1 and 0.00 eV at 0.", "At a charge of +1 the defect can capture an electron from the conduction-band bottom, which frees 1.19 eV. The atoms then move, by 1.1 amu^½ Å in mass-weighted distance, and give 0.25 eV to phonons, so the emission peaks at 0.94 eV. Of that relaxation, 0.06 eV is the correction for the cell's size, mostly for the ions' polarisation beyond it. The motion and its forces are only those within the cell. By the forces that set off that motion, the phonons' mean energy is 43 meV, and so the Huang–Rhys factor is 5.8. That makes the band 0.24 eV wide at half its height in the cold, and 0.29 eV at 300 K. The two states' parabolas cross 0.90 eV up, which is the classical barrier to capture without light. Any error in HSE06's gap passes into these energies. Stiff modes rule the phonons' mean energy, so the Huang–Rhys factor is a lower bound. This isn't the light of a transition within Ni's own d or f shells, which wasn't calculated. This hybrid's light, as it's calculated here, wasn't checked against measurement.", "Where Ni has a partly filled d or f shell, its levels are less sure, since its starting structures and spins come from semilocal functionals, and a hybrid too can misplace such a shell. No run was made at a negative charge, since the search stops where PBEsol shows no level of the defect's own for more electrons, so such a state isn't ruled out."], "on DD-RSH-CAM": ["Our DFT code then relaxed the perfect cell and six of the defect's structures in DD-RSH-CAM, on the same lattice. The perfect cell's atoms hardly moved. The valence-band top is the perfect cell's highest level, moved by DD-RSH-CAM's step from its k-point to the true top, and the gap of 2.5 eV is DD-RSH-CAM's by our DFT code. DD-RSH-CAM's share of exact exchange falls from 100% at short range to 14% at long range, which is the inverse of the crystal's electronic permittivity, and is half way between at 0.4 Å.", "At each structure's end our DFT code searched for a lower electronic state, with the net spin free. The atoms were held in that search, so it can miss a state that is lower only once they have moved. At a charge of 0 it found a state 0.21 eV lower, with a net moment of 0.0 μB, which isn't counted, since a carrier is in a band or a wide orbital there, which gains too much by exchange with itself in so small a cell.", "With r²SCAN, VASP also relaxed the states that are stable or nearly so in a larger supercell, of 128 atoms whose images lie 15.5 Å apart, and corrected them likewise. That changed their energies by −0.03 eV at +2, +0.04 eV at +1 and +0.01 eV at 0. DD-RSH-CAM wasn't run in that cell, and its energies at those charges are given the same changes. Any other charge takes the change of the nearest one that was repeated.", "As the Fermi level rises through the gap, the defect's charge goes from +2 to +1, then 0. (+2/+1) lies 0.71 eV above the valence-band top and 1.78 eV below the conduction-band bottom. (+1/0) isn't settled: at a charge of 0, a further electron may well be held like the one before it, but this method can't show by how much. It isn't known whether the defect can turn negative.", "Counting from the valence-band top, the study from r²SCAN's energies, in HSE06's gap of 2.3 eV, has (+2/+1) at 0.09 eV; (+1/0) at 0.75 eV. That puts (+2/+1) 2.19 eV and (+1/0) 1.53 eV below HSE06's conduction-band bottom.", "At a charge of +2, with two unpaired electrons and 88% of the atoms' spin on one Ni, it has 4 P at 2.40 Å and 6 Al at 2.85 to 2.87 Å. At a charge of +1, with one unpaired electron and 95% of the atoms' spin on one Ni, it has 4 P at 2.37 to 2.45 Å and 5 Al at 2.71 to 2.81 Å.", "In DD-RSH-CAM some of the charge is in a band at a charge of +4 and +3, so those are left out.", "The defect's own relaxation in DD-RSH-CAM gained 0.11 eV at +2, 0.07 eV at +1 and 0.00 eV at 0.", "At a charge of +2 the defect can capture an electron from the conduction-band bottom, which frees 1.78 eV. The atoms then move, by 1.1 amu^½ Å in mass-weighted distance, and give 0.21 eV to phonons, so the emission peaks at 1.57 eV. Of that relaxation, 0.06 eV is the correction for the cell's size, mostly for the ions' polarisation beyond it. The motion and its forces are only those within the cell. By the forces that set off that motion, the phonons' mean energy is 48 meV, and so the Huang–Rhys factor is 4.5. That makes the band 0.24 eV wide at half its height in the cold, and 0.28 eV at 300 K. The two states' parabolas cross 2.9 eV up, which is the classical barrier to capture without light. Any error in DD-RSH-CAM's gap passes into these energies. Stiff modes rule the phonons' mean energy, so the Huang–Rhys factor is a lower bound. This isn't the light of a transition within Ni's own d or f shells, which wasn't calculated. This hybrid's light, as it's calculated here, wasn't checked against measurement.", "Where Ni has a partly filled d or f shell, its levels are less sure, since its starting structures and spins come from semilocal functionals, and a hybrid too can misplace such a shell.", "These further numbers aren't settled. By DD-RSH-CAM's own states, at +4, +3, +2, +1 and 0, (+1/0) lies 0.23 eV inside the conduction band."]}, "run_times": ["HSE06 single point, with a search for lower states, in our DFT code, 2 runs (54 to 55 atoms): 48 to 120 s each on 8 vCPUs (Intel Xeon).", "HSE06 relaxation, with a search for lower states, in our DFT code, 8 runs (54 to 55 atoms): 40 to 1,782 s each on 8 vCPUs (AMD EPYC, Intel Xeon).", "HSE06 band edges of the host in our DFT code (2 atoms): 8 s on 16 vCPUs (AMD EPYC).", "DD-RSH-CAM single point, with a search for lower states, in our DFT code, 2 runs (54 to 55 atoms): 97 to 3,515 s each on 8 vCPUs (AMD EPYC, Intel Xeon).", "DD-RSH-CAM relaxation, with a search for lower states, in our DFT code, 7 runs (54 to 55 atoms): 124 to 8,475 s each on 8 vCPUs (AMD EPYC, Intel Xeon).", "DD-RSH-CAM band edges of the host in our DFT code (2 atoms): 9 s on 16 vCPUs (AMD EPYC).", "HSE06 single point of a reference in our DFT code (1 atoms): 94 s on 8 vCPUs (AMD EPYC).", "r²SCAN single point, with a search for lower states, in our DFT code, 4 runs (54 to 55 atoms): 49 to 76 s each on 8 vCPUs (Intel Xeon).", "r²SCAN single point of a reference in our DFT code (1 atoms): 4 s on 8 vCPUs (AMD EPYC).", "G₀W₀ of the host in our DFT code (2 atoms): 14 s on 16 vCPUs (Intel Xeon).", "G₀W₀ of a doped supercell in our DFT code (55 atoms): 95 s on 16 vCPUs (Intel Xeon)."]}